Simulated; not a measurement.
{"formula": "Ca3SnO", "space_group": "Pm-3m", "property": "point defect", "of": {"defect": "Cl on O's site"}, "method": {"name": "r²SCAN supercell at one k-point, searched from several starting structures in PBEsol, relaxed in VASP, given its energies by single points in our DFT code, corrected for its size, and set against HSE06's band edges", "program": "VASP 6.6.1 for the supercells' structures, with our DFT code for their energies, our DFT code for the band edges and the permittivity, and pydefect 0.10.1 for the correction", "known_error": "Twenty donors' levels were 0.15 eV from measured ones on average, but the seven deeper than 0.1 eV were 0.4 off and the worst 1.4; formation energies were 0.5 eV off for Schottky and Frenkel pairs, nearly all in halides, and a like calculation of neutral oxygen vacancies was 0.8 eV off. All those tests but the oxygen vacancies' had VASP's energies for the supercells, and not our DFT code's. The cells weren't relaxed again in our DFT code, which would usually change the energies only slightly."}, "notes": ["Cl₂ and O₂ are taken as no richer than at 1000 K and 1 bar, and all else is at 0 K.", "The values leave out spin–orbit coupling.", "The remaining notes are on the crystal's structure and ground state.", "With spin–orbit coupling a gap in r²SCAN is usually too narrow, so it needn't be nearer the real one than the gap without."], "caution": "Some of these results are doubtful; see the notes after them.", "values": {"host_band_gap_eV": 0.37, "stable_charges": [1, 0], "further_charges_may_be_stable": true, "transition_levels": [{"charges": "+1/0", "above_valence_band_eV": 0.37, "below_conduction_band_eV": 0.0, "kind": "shallow donor"}], "formation_energy_with_fermi_level_at_valence_band_top_eV": {"+1": 0.88, "0": 1.25}, "formation_energy_with_fermi_level_in_mid_gap_eV": 1.07, "growth_for_these_energies": {"favours_the_defect": "most", "chemical_potentials_from_elements_at_0_K_eV": {"Cl": -4.11, "O": -6.74}, "in_equilibrium_with": ["elemental Ca", "solid Ca₂Sn from the Materials Project", "solid CaCl₂ from the Materials Project"]}}, "structure": {"cell": {"a": 4.817}, "sites": [["Ca", "3c", 0, 0.5, 0.5], ["Sn", "1a", 0, 0, 0], ["O", "1b", 0.5, 0.5, 0.5]], "relaxed_in": "r²SCAN", "starting_structure": "a measured one from the Crystallography Open Database"}, "ground_state": {"method": "r²SCAN", "program": "our DFT code", "energy_above_hull_meV_per_atom": 0, "magnetic_order": "none"}, "notes_on_the_results": {"notes": ["Charges from +1 to −1 were calculated, in a supercell of 50 atoms whose images lie 10.8 Å apart. There, at one mean-value k-point, away from Γ, VASP relaxed seven defect structures with PBEsol, and then, with r²SCAN, the best at each charge that the defect held. A relaxation stops, often at its first step in the second functional, once it is predicted to gain under 4 meV more in the first or 8 meV in the second, and that gain is counted. One that runs out of steps may have up to 50 meV left. The size correction (after Kumagai and Oba) uses a static permittivity of 26, from our DFT code's perturbation theory with r²SCAN. That functional gives this crystal a direct gap of only 0.14 eV, so the permittivity is a rough one, from a coarse k-mesh that avoids the points of high symmetry.", "Aligned by the mean electrostatic potential, HSE06's valence-band top lies 0.14 eV below r²SCAN's, and its conduction-band bottom 0.09 eV above r²SCAN's, whose gap is 0.14 eV with the supercell's settings. Unless it is said below, a deep level stays put while those edges move, so its depth changes by that edge's shift.", "The formation energies and levels are from single points in our DFT code with r²SCAN, at the same k-point, on the structures that VASP relaxed: the perfect cell's and the defect's at a charge of +1. The elements' energies are our DFT code's too, as the chemical potentials are. The structures, the spins, the orbitals that decide which states count and the band masses are VASP's. So are r²SCAN's own gap and band edges above.", "The level (+1/0) is shallow: no deeper state of its electron was found by a search that began in PBEsol, and a hydrogen-like model with a calculated band mass of 0.14 free-electron masses binds it by under 0.01 eV.", "At a charge of +1, it has 6 Ca at 2.63 Å, where O had 6 Ca at 2.41 Å.", "At a charge of −1 the extra electrons spread widely from each of the search's usual starting structures that settled in PBEsol, whose conduction band lies too low. So three distorted starting structures were relaxed again at a k-point where that band lies 0.33 eV higher. None gave a settled structure with those electrons localised in the gap. A DX centre isn't ruled out.", "With so narrow a gap in r²SCAN the bands are far from parabolic, so the band mass is rough, and so is a shallow level's depth. Only the nearest neighbours are listed, so longer bonds may be left out.", "The remaining notes are on the crystal's structure and ground state.", "In r²SCAN, a gap as narrow as this crystal's is often half the real one, or less."]}, "run_times": {"this_property": ["Our DFT code, HSE06 single point (5 atoms, 128 k-points): 9 s on 16 vCPUs (AMD EPYC).", "Our DFT code, HSE06 single point with band energies, 4 runs (5 atoms, 128 k-points, bands at 2 k-points): 16 to 19 s each on 16 vCPUs (AMD EPYC), summing to 69 s.", "Our DFT code, r²SCAN single point with band energies (5 atoms, 256 k-points, bands at 4 k-points): 5 s on 4 vCPUs (AMD EPYC).", "Our DFT code, r²SCAN DFPT permittivity and Born charges with their ground state (5 atoms, 5×5×5 k-mesh): 31 s on 4 vCPUs (AMD EPYC).", "Our DFT code, r²SCAN DFPT Γ-point phonons with their ground state (5 atoms, 5×5×5 k-mesh): 1.7 min on 4 vCPUs (AMD EPYC).", "pydefect, finite-size charge corrections, 6 runs: 2 to 3 s each on 4 vCPUs (AMD EPYC), summing to 13 s.", "Our DFT code, r²SCAN single point, 2 runs (50 atoms, 1 k-point): 13 s and 28 s (charged cell) on 4 vCPUs (Intel Xeon).", "Its runs, timed or not, include those on the perfect crystal, and any on an element, but not those behind its hull of competing phases."]}}